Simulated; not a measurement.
{"formula": "TlCdVBr6", "space_group": "C2", "property": "magnetic ground state among collinear orders", "method": {"name": "r²SCAN+U+rVV10 (U = 1 eV on V)", "program": "dft", "known_error": "On oxides and halides with a U in our tests, it told rightly whether a magnet has a net moment or is an antiferromagnet in 158 of 184, missed measured ordered moments by 0.3 μB on average, and gave an order to 10 of 11 that really have none. Its competing phases and elements may have used any of our builds. Put on one zero, their energies agreed within 0.13 meV per atom in nine of ten, but about one magnetic run in fifty ended in another state."}, "notes": ["The moments are spins alone, and a site's is that within a sphere whose radius is about 0.4 of its atom's shortest bond.", "The values with spin–orbit coupling rest on a further run, with no atom moved and the spins started along c. All the others leave it out.", "In our tests on five chlorides and bromides, the gap in r²SCAN with a U was up to 1.5 eV too narrow.", "With a U, an order of the d orbitals can distort a crystal far more than it really does."], "caution": "Some of these results are doubtful; see the notes after them.", "structure": {"cell": {"a": 6.933, "b": 11.998, "c": 6.909, "beta": 90.75}, "sites": [["Tl", "2a", 0, 0, 0], ["Cd", "2b", 0, 0.3322, 0.5], ["V", "2b", 0, 0.6676, 0.5], ["Br", "4c", 0.1212, 0.5101, 0.7225], ["Br", "4c", 0.1705, 0.806, 0.7207], ["Br", "4c", 0.2021, 0.179, 0.718]], "relaxed_in": "r²SCAN+U+rVV10 (U = 1 eV on V)", "starting_structure": "a calculated one from the Alexandria database"}, "values": {"magnetic_order": "antiferromagnetic", "kind_of_order_is_decided_in_this_method": true, "net_moment_μB_per_formula_unit": 0.0, "site_moments_μB": {"V": [1.86, -1.86]}, "with_spin_orbit": {"sizes_of_spin_moments_μB": {"V": 1.86}}, "without_it_on_the_same_k_points": {"sizes_of_spin_moments_μB": {"V": 1.86}}, "list_of_orders": [{"order": "the ground state's order (spins opposed in all of the V–V pairs at 6.91 Å and 2/3 at 6.93 Å)", "energy_meV_per_magnetic_atom": -0.9}, {"order": "spins opposed in none of the V–V pairs at 6.91 Å and 2/3 at 6.93 Å", "energy_meV_per_magnetic_atom": -0.4}, {"order": "spins opposed in all of the V–V pairs at 6.91 Å and none at 6.93 Å", "energy_meV_per_magnetic_atom": -0.1}, {"order": "parallel spins", "energy_meV_per_magnetic_atom": 0}]}, "ground_state": {"method": "r²SCAN+U+rVV10", "program": "dft", "energy_above_hull_meV_per_atom": 50}, "notes_on_the_results": {"notes": ["By their coarse meshes of k-points, the list's energies can be several meV off.", "The lowest orders that were compared lie within 1 meV per magnetic atom of each other, so in this method the crystal would order only below about 10 K, if at all, unless other pairs of spins couple more strongly.", "The crystal's relaxation began in space group P312 with 9 atoms in the primitive cell, and didn't keep that symmetry.", "Spins are opposed in all of the V–V pairs at 6.91 Å and in 2/3 at 6.93 Å. With its spins parallel, the net moment is 2.00 μB per formula unit, which counts the spin outside the spheres too.", "This is the lowest state found from seven collinear starts. The list's distances and energies, per V, are from rougher runs with fewer k-points, on the structure relaxed from parallel spins. With the full k-points, and relaxed only where that promised a gain, this state lies 0.9 meV per V below parallel spins. Relaxing this order promised next to no gain, so its structure is the one to which the parallel start relaxed. The list leaves out the state without moments, which lies at +1883.", "The electrons with a U may settle in several states, and this is the lowest that a search found in this cell. The orbitals with a U have less symmetry than the starting structure, and the atoms were free to follow. A run that starts from free atoms' orbitals, with high parallel spins, ends instead in a metal. That lies 38 meV per atom above the lowest state that a search of the orbitals finds, with both on a starting guess that a learned potential had relaxed and DFT hadn't."]}}